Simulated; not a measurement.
{"formula": "Rb2Pd3S4", "space_group": "Fmmm", "property": "Seebeck coefficient against doping and temperature", "of": {"carriers": "holes"}, "method": {"name": "Boltzmann equation at a constant relaxation time, on HSE06's bands with spin–orbit coupling", "program": "The DFT code and BoltzTraP2 26.3.1", "known_error": "In our only tests with gaps over 1 eV in r²SCAN, on three oxides and TiCoSb, whose gaps reach 2.2 eV, it fell short of all 14 measured coefficients, typically by a third. Our tests had bands that were fitted to HSE06's levels at fewer k-points."}, "notes": ["Each mass is that of one parabolic band with as many holes and the same conductivity or Seebeck coefficient.", "The values without an axis are for grains of all orientations side by side.", "While one sign of carrier conducts, the coefficient depends on how the relaxation time changes with energy, and not on its length. The second set of values has scattering in proportion to the density of states, which in doped crystals missed measurements by more, nearly always falling short, and sometimes had the wrong sign.", "The highest power factor is sought among the dopings of 10¹⁷ to 10²¹ per cm³ that give the coefficient the carriers' own sign, and leave the Fermi level within 0.5 eV of the gap.", "Doping only moves the Fermi level in the static crystal's bands, which is crude at 10²¹ per cm³. Phonon drag and polarons are left out, and whether the crystal can be so doped or so heated isn't calculated.", "The remaining notes are on the crystal's structure and ground state.", "The gap in r²SCAN is typically 20 to 30% too narrow, by our tests."], "values": {"net_doping_per_cm3": [1e+18, 1e+19, 1e+20, 1e+21], "seebeck_coefficient_microvolt_per_K": {"300 K": [675, 477, 282, 102], "600 K": [740, 542, 343, 146], "900 K": [772, 574, 375, 176]}, "seebeck_coefficient_with_scattering_by_density_of_states_microvolt_per_K": {"300 K": [614, 416, 227, 75], "600 K": [701, 503, 306, 115], "900 K": [743, 544, 346, 149]}, "seebeck_coefficient_by_axis_microvolt_per_K": {"a": {"300 K": [740, 542, 341, 130], "600 K": [774, 575, 376, 171], "900 K": [796, 598, 399, 197]}, "b": {"300 K": [673, 475, 279, 97], "600 K": [733, 534, 336, 137], "900 K": [762, 563, 365, 164]}, "c": {"300 K": [622, 424, 229, 58], "600 K": [700, 502, 304, 116], "900 K": [750, 552, 354, 162]}}, "conductivity_over_relaxation_time_1e18_per_ohm_m_s": {"300 K": [0.011, 0.11, 1.1, 9.3], "600 K": [0.008, 0.08, 0.79, 6.8], "900 K": [0.0057, 0.057, 0.56, 4.9]}, "conductivity_over_relaxation_time_by_axis_1e18_per_ohm_m_s": {"a": {"300 K": [0.0068, 0.069, 0.72, 8.9], "600 K": [0.0073, 0.073, 0.74, 7.2], "900 K": [0.0059, 0.059, 0.59, 5.5]}, "b": {"300 K": [0.018, 0.18, 1.8, 15], "600 K": [0.013, 0.13, 1.3, 11], "900 K": [0.0087, 0.087, 0.86, 7.3]}, "c": {"300 K": [0.0078, 0.077, 0.71, 3.9], "600 K": [0.0039, 0.038, 0.37, 2.6], "900 K": [0.0024, 0.024, 0.23, 1.8]}}, "fermi_level_below_the_valence_band_top_eV": {"300 K": [-0.14, -0.08, -0.01, 0.07], "600 K": [-0.34, -0.22, -0.1, 0.04], "900 K": [-0.56, -0.38, -0.2, -0.01]}, "conductivity_mass_in_electron_masses": {"300 K": [2.6, 2.6, 2.6, 3.0], "600 K": [3.5, 3.5, 3.6, 4.1], "900 K": [5.0, 5.0, 5.0, 5.8]}, "seebeck_mass_in_electron_masses": {"300 K": [4.1, 4.1, 4.1, 3.7], "600 K": [3.4, 3.4, 3.3, 2.9], "900 K": [2.9, 2.9, 2.9, 2.6]}, "highest_power_factor_over_relaxation_time_1e10_W_per_m_K2_s": {"300 K": 12, "600 K": 16, "900 K": 15}, "doping_at_that_power_factor_per_cm3": {"300 K": 4e+20, "600 K": 6e+20, "900 K": 8e+20}, "seebeck_coefficient_at_that_power_factor_microvolt_per_K": {"300 K": 166, "600 K": 189, "900 K": 196}, "gap_of_these_bands_eV": 2.19}, "structure": {"cell": {"a": 6.27, "b": 10.602, "c": 13.542}, "sites": [["Rb", "8i", 0, 0, 0.3412], ["Pd", "4a", 0, 0, 0], ["Pd", "8e", 0.25, 0.25, 0], ["S", "16m", 0, 0.168, 0.1135]], "relaxed_in": "r²SCAN", "starting_structure": "a calculated one from the Materials Project"}, "ground_state": {"method": "r²SCAN", "program": "dft", "energy_above_hull_meV_per_atom": 0, "magnetic_order": "none"}, "notes_on_the_results": {"notes": ["HSE06's levels were calculated at every k-point. A rough fit to them, from r²SCAN's bands, served only to choose the first of those k-points.", "The bands have a gap of 2.19 eV, against a gap of 1.35 eV in r²SCAN with spin–orbit coupling.", "Within 0.3 eV of their top, the valence bands have maxima at the zone-boundary point k = (0, 1, 1) (one valley) and at a point near k = (0, 1, 0.31) (2 valleys, 0.26 eV lower). Here k is in the reciprocal axes of the conventional cell. Valleys with a barrier of under 15 meV between them count as one. Where two bands cross, the interpolation can make the crossing look like a valley.", "The sums count the calculated bands' states within 1.2 eV of the band edges, with BoltzTraP2's limit on the Fermi function's argument (fd._FD_XMAX) set to 60. For the second set, our script finds the mean squared velocity at each energy in bins of 0.005 meV, on up to eight randomly shifted k-meshes.", "BoltzTraP2 interpolated the bands from 301 k-points that symmetry leaves distinct, and misses further points near the edges by about 1 meV. As a check, the sums were repeated with those further points in the interpolation, with other random shifts. That changes the given tables of Seebeck coefficients and conductivities by 1% or less, with a coefficient's size taken as at least 86 μV/K and at most 500."]}, "run_times": {"this_property": ["r²SCAN+SOC single point with band energies, 7 runs (9 atoms, 45 k-points): from 7 s (bands at 8 k-points) to 33 s (bands at 88 k-points) on 16 vCPUs (AMD EPYC), summing to 1.9 min.", "Gaussian-process model of a hybrid's correction to the bands, 4 runs: 1 to 2 s each on 4 vCPUs (Intel Xeon), summing to 7 s.", "HSE06+SOC single point with band energies, 3 runs (9 atoms, 3×3×3 k-mesh, light settings): from 64 s (bands at 12 k-points) to 72 s (bands at 18 k-points) on 16 vCPUs (AMD EPYC), summing to 3.4 min.", "HSE06+SOC single point with band energies, 4 runs (9 atoms, 3×3×3 k-mesh, light settings): from 74 s (bands at 4 k-points) to 10 min (bands at 112 k-points) on 16 vCPUs (Intel Xeon), summing to 31 min.", "BoltzTraP2, band interpolation and Boltzmann transport, 2 runs (9 atoms, 8 bands): 10 s (301 irreducible k-points) and 14 s (341 irreducible k-points) on 4 vCPUs (AMD EPYC).", "BoltzTraP2, band interpolation and search for valleys (9 atoms, 8 bands, 301 irreducible k-points): 4 s on 4 vCPUs (AMD EPYC).", "Together these used 9.7 vCPU-hours."]}}